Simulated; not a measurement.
{"formula": "AgV3O8", "space_group": "C2/m", "property": "orbital make-up of the electronic states", "method": {"name": "r²SCAN, with Löwdin's projections of the states", "program": "our DFT code", "known_error": "In our tests on 61 crystals, our DFT code and VASP agreed within 0.05 eV on a centre and 1 point on a share nine times in ten, but another choice of orbitals often changes a share by 10 to 60% of itself, and typically moves a centre by 0.1 eV, or by 0.3 for an early metal's d and 0.7 for a metal's p."}, "notes": ["Our DFT code projects the states on free atoms' orbitals, made orthogonal by Löwdin's method, and our own script averages over energy, so counts and shares are approximate.", "A shell's centre is the mean energy of the middle 80% of its filled states, over all its element's atoms, and its marks are the means around their 10% and 90% points. Its count includes its share of the bonds, so a formally empty shell has one too.", "What a shell has below the lowest energy that is counted, as in the 2s bands of N, O and F, is left out, so its count can be short.", "Energies are from the valence-band top, and states are counted down to −12 eV. A shell may have gaps between its marks, so its centre is a mean and needn't be a level. Weight in a distant band can pull a mark far out, and the centre too.", "The shares of the highest filled and the lowest empty state are means over any states that are degenerate with them. Those within 0.3 eV can differ, since a flatter band nearby can outweigh that state.", "The rest of the states lies in shells that aren't named, such as most elements' outer s, or in no orbital, as between the atoms. Most metals' empty p shells aren't projected on, so their neighbours' counts and shares take in part of that weight.", "The remaining notes are on the crystal's structure and ground state.", "r²SCAN puts Cu's and Ag's filled d levels too high, so such a compound's gap is typically 0.8 to 1.5 eV too narrow, and can close."], "caution": "The crystal's structure or ground state is in some doubt; see the notes after the results.", "values": {"filled_shells": {"Ag 4d": {"electrons_per_atom": 9.8, "centre_eV": -1.65, "lower_mark_eV": -3.7, "upper_mark_eV": -0.5}, "V 3d": {"electrons_per_atom": 2.9, "centre_eV": -4.49, "lower_mark_eV": -5.9, "upper_mark_eV": -2.1}, "O 2p": {"electrons_per_atom": 4.8, "centre_eV": -3.54, "lower_mark_eV": -5.6, "upper_mark_eV": -1.6}}, "shares_within_0.3_eV_of_the_valence_band_top_percent": {"Ag 4d": 54, "O 2p": 29, "V 3d": 12, "the rest": 5}, "shares_within_0.3_eV_of_the_conduction_band_bottom_percent": {"V 3d": 84, "O 2p": 13, "Ag 4d": 1, "the rest": 2}, "shares_of_the_highest_filled_state_percent": {"Ag 4d": 55, "O 2p": 36, "V 3d": 6, "the rest": 4}, "shares_of_the_lowest_empty_state_percent": {"V 3d": 90, "O 2p": 9, "the rest": 1}}, "structure": {"cell": {"a": 8.609, "b": 5.506, "c": 7.072, "beta": 94.82}, "sites": [["Ag", "2a", 0, 0, 0], ["V", "2c", 0, 0, 0.5], ["V", "4i", 0.3432, 0, 0.2831], ["O", "4i", 0.2067, 0, 0.4472], ["O", "4i", 0.2518, 0, 0.0724], ["O", "8j", 0.0419, 0.2363, 0.6879]], "relaxed_in": "r²SCAN", "starting_structure": "a calculated one from the Open Quantum Materials Database"}, "ground_state": {"method": "r²SCAN", "program": "our DFT code", "energy_above_hull_meV_per_atom": 70, "magnetic_order": "none"}, "notes_on_the_results": {"notes": ["The remaining notes are on the crystal's structure and ground state.", "The crystal lies 70 meV per atom above another structure of this formula, one from Alexandria in space group P2_1/m."]}, "run_times": {"this_property": ["Our DFT code, r²SCAN single point with density of states (12 atoms, 196 k-points, 1,152-point k-mesh for the density of states): 21 s on 16 vCPUs (AMD EPYC)."]}}